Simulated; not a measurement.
{"formula": "CaRh2Al2", "space_group": "P4/mbm", "property": "Bader charges", "method": {"name": "r²SCAN, with Bader's analysis of the density", "program": "our DFT code", "known_error": "In our tests on over 100 crystals, our DFT code's and VASP's mean charges of an element differed by 0.01 e in the median, and by about 0.3 e at most, in perchlorates, where our DFT code's match a calculation with all the electrons."}, "notes": ["A Bader charge is not an oxidation state: in a salt it's usually smaller, and in an alloy it also counts how the atoms share the space.", "Our own script averages the atoms' charges, and gives any maximum of the density on a bond between two like atoms of a non-metal or metalloid to those atoms.", "Electrons between the atoms, as in an electride, count as an atom's unless the density has a maximum there."], "values": {"mean_charges_e": {"Ca": 1.26, "Rh": -2.23, "Al": 1.6}, "mean_basin_volumes_Å3": {"Ca": 12.5, "Rh": 25.7, "Al": 8.3}}, "structure": {"cell": {"a": 7.437, "c": 2.913}, "sites": [["Ca", "2a", 0, 0, 0], ["Rh", "4g", 0.1528, 0.6528, 0], ["Al", "4h", 0.3629, 0.8629, 0.5]], "relaxed_in": "r²SCAN", "starting_structure": "a calculated one from the Alexandria database"}, "ground_state": {"method": "r²SCAN", "program": "our DFT code", "energy_above_hull_meV_per_atom": 88, "magnetic_order": "none"}, "run_times": {"this_property": ["Our DFT code, r²SCAN single point with Bader charges (10 atoms, 550 k-points): 47 s on 4 vCPUs (Intel Xeon)."]}}